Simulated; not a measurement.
{"formula": "CdCr2Se4", "space_group": "Fd-3m", "property": "magnetocrystalline anisotropy and orbital moments", "method": {"name": "r²SCAN with spin–orbit coupling, by second variation with a local stand-in for r²SCAN's exchange–correlation kernel in the spins' response", "program": "dft", "known_error": "We haven't tested its orbital moments against measurements."}, "notes": ["The crystal and its order are cubic, so to second order in the coupling no direction is favoured. The fourth-order constant that is left isn't calculated.", "Orbital moments are means over a site's atoms, within atomic spheres, in second variation, and positive where parallel to the atom's spin.", "The finest k-mesh has 64 points, with 174 empty bands and a smearing of 0.05 eV.", "The remaining notes are on the crystal's structure and ground state.", "r²SCAN can choose the wrong magnetic order, or give one to a crystal that really has none."], "caution": "The crystal's structure or ground state is in some doubt; see the notes after the results.", "values": {"anisotropy_constant_MJ_per_m3": null, "spin_magnetisation_T": 0.44, "orbital_moments_μB": {"spins along a": {"Cr": -0.005, "Se": 0.003}}}, "measured": ["Measured: saturation magnetisation 0.45 T (extrapolated to 0 K).", "Measured: saturation magnetisation 0.448 T (spinel, 4.2 K)."], "structure": {"origin_choice": 2, "cell": {"a": 10.81}, "sites": [["Cd", "8a", 0.125, 0.125, 0.125], ["Cr", "16d", 0.5, 0.5, 0.5], ["Se", "32e", 0.2646, 0.2646, 0.2646]], "relaxed_in": "r²SCAN", "starting_structure": "a measured one from the Crystallography Open Database"}, "ground_state": {"method": "r²SCAN", "program": "dft", "energy_above_hull_meV_per_atom": 0, "magnetic_order": "ferromagnetic"}, "notes_on_the_results": {"notes": ["Spin–orbit coupling is added to the collinear state by second variation. In r²SCAN the spin moments within atomic spheres are Cr 2.96, Se −0.10 μB. Without spin–orbit coupling, and on a rough k-mesh, the gap is about 0.9 eV.", "The remaining notes are on the crystal's structure and ground state.", "Without a U, the gap in r²SCAN of a compound with moments on an open d shell can be several times too narrow."]}, "run_times": {"this_property": ["r²SCAN single point with force-theorem magnetic anisotropy (14 atoms, 4×4×4 k-mesh, spin-polarised): 65 s on 4 vCPUs (AMD EPYC)."]}}